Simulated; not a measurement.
{"formula": "Cr7Al45", "space_group": "C2/m", "property": "pair of antisites", "of": {"defect": "Al and Cr on each other's sites", "charge": 0}, "method": {"name": "r²SCAN supercell, relaxed in a fixed cell", "program": "dft", "known_error": "It wasn't checked against measurement; in seven tests a larger cell changed it by up to 0.34 eV, and may change it by more where the two atoms aren't neighbours or leave their sites."}, "notes": ["Those differ slightly, which adds to the error of any difference between the runs, and can by itself fail a check.", "An element's sites are numbered in the order in which the structure lists them.", "The remaining notes are on the crystal's structure and ground state.", "r²SCAN puts the magnetic metals Cr, Fe and Co too low in energy beside many of their compounds, so one that has been made can seem unstable, most of all where that element is among its competing phases.", "r²SCAN can give a metal moments that are too large, or that the real one lacks, and can choose the wrong order."], "structure": {"cell": {"a": 20.454, "b": 7.501, "c": 10.857, "beta": 107.5}, "sites": [["Cr", "2a", 0, 0, 0], ["Cr", "4i", 0.2506, 0, 0.2395], ["Cr", "8j", 0.085, 0.3275, 0.4176], ["Al", "2d", 0, 0.5, 0.5], ["Al", "4i", 0.0806, 0, 0.4406], ["Al", "4i", 0.0893, 0, 0.8452], ["Al", "4i", 0.1287, 0, 0.1131], ["Al", "4i", 0.2243, 0, 0.9921], ["Al", "4i", 0.292, 0, 0.5137], ["Al", "4i", 0.3741, 0, 0.3668], ["Al", "4i", 0.3851, 0, 0.7719], ["Al", "4i", 0.4775, 0, 0.2431], ["Al", "8j", 0.0362, 0.1882, 0.2055], ["Al", "8j", 0.0455, 0.1963, 0.6222], ["Al", "8j", 0.0689, 0.3162, 0.9906], ["Al", "8j", 0.1646, 0.3068, 0.8534], ["Al", "8j", 0.1812, 0.187, 0.3543], ["Al", "8j", 0.1899, 0.1869, 0.6177], ["Al", "8j", 0.2066, 0.3118, 0.1339]], "relaxed_in": "r²SCAN", "starting_structure": "a calculated one from the Materials Project"}, "values": {"energy_to_exchange_two_nearby_atoms_eV": null}, "ground_state": {"method": "r²SCAN", "program": "dft", "energy_above_hull_meV_per_atom": 20, "magnetic_order": "antiferromagnetic"}, "notes_on_the_results": {"notes": ["Its energy isn't settled. It changes the moments of atoms over 5.0 Å away by up to 0.8 μB, so the supercell has left the crystal's magnetic state. In a supercell of 208 atoms that repeats every 13.2 Å, the calculation gave 1.07 eV for the exchange of Al9–Cr3 (2.75 Å). The swap is set against the supercell relaxed without it, which lies 0.03 eV above the undistorted crystal. The cell's net moment changed by 3.13 μB. A lone swap's energy in this crystal may be very different, so nothing here counts as a value. A learned potential (PET-OMat) gave DFT its first guess."]}, "run_times": {"this_property": ["Choice of a supercell: 2 s on 16 vCPUs (AMD EPYC).", "The learned potential PET-OMat, relaxations of a supercell with an antisite pair (208 atoms, 60 defect positions): 2.7 min on 16 vCPUs (AMD EPYC).", "r²SCAN relaxation in a fixed cell, 14 runs (208 atoms, 9 k-points, spin-polarised): from 11 min (5 steps) to 29 min (6 steps) on 16 vCPUs, summing to 4.5 h.", "r²SCAN single point, 6 runs (208 atoms, 9 k-points, spin-polarised): 77 min to 2.0 h each on 16 vCPUs (AMD EPYC), summing to 9.6 h.", "r²SCAN single point, 8 runs (208 atoms, 9 k-points, spin-polarised): 56 min to 3.6 h each on 32 vCPUs, summing to 17 h.", "r²SCAN relaxation in a fixed cell, with its SCF unconverged, 10 runs (208 atoms, 9 k-points, spin-polarised): from 85 min to 9.7 h (3 steps) on 16 vCPUs (AMD EPYC), summing to 41 h.", "r²SCAN relaxation in a fixed cell, 4 runs (208 atoms, 9 k-points, spin-polarised): from 3.4 h to 6.4 h (both of those: 5 steps) on 32 vCPUs, summing to 22 h.", "r²SCAN relaxation in a fixed cell, 3 runs (208 atoms, 9 k-points, spin-polarised): from 6.0 h (8 steps) to 10 h (6 steps) on 16 vCPUs (AMD EPYC), summing to 23 h.", "r²SCAN single point, with its SCF unconverged, 8 runs (208 atoms, 9 k-points, spin-polarised): 77 min to 2.4 h each on 16 vCPUs (AMD EPYC), summing to 15 h.", "r²SCAN single point, 4 runs (spin-polarised): from 78 s (104 atoms, 18 k-points) to 14 min (208 atoms, 9 k-points) on 16 vCPUs (AMD EPYC), summing to 29 min.", "r²SCAN single point, 6 runs (208 atoms, 48 k-points, spin-polarised): 36 to 58 min each on 32 vCPUs (Intel Xeon), summing to 4.7 h.", "r²SCAN relaxation in a fixed cell, out of memory, 3 runs (208 atoms, 9 k-points, spin-polarised): 6 to 26 s each on 32 vCPUs (AMD EPYC), summing to 40 s.", "Together these used 2896 vCPU-hours.", "Its runs, timed or not, include those on the perfect crystal."]}}